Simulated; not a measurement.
{"formula": "C24H20O10S2", "space_group": "P-1", "property": "band gap", "method": {"name": "HSE06, without phonons or spin–orbit coupling, but for the values that name the coupling", "program": "dft", "known_error": ""}, "notes": ["HSE06's band edges were sought on its k-mesh, at points where the ground state's bands lie at or near their edges, and where its own levels pointed to a narrower gap. So a place that symmetry doesn't fix is usually taken from those bands, and is only rough.", "Coordinates of k are in the reciprocal axes of the conventional cell."], "values": {"band_gap_eV": 3.22, "gap_type": "indirect, but nearly direct", "valence_top_at": "zone-boundary point k = (0, 0.5, −0.5)", "conduction_bottom_at": "near k = (0.17, 0, 0.12)", "least_direct_gap_eV": 3.24, "least_direct_gap_at": "Γ", "band_gap_with_spin_orbit_eV": 3.22}, "structure": {"cell": {"a": 7.006, "b": 8.063, "c": 9.944, "alpha": 104.14, "beta": 104.56, "gamma": 90.2}, "sites": [["C", "2i", 0.0067, 0.0531, 0.4528], ["C", "2i", 0.1348, 0.8245, 0.5688], ["C", "2i", 0.1642, 0.0299, 0.3848], ["C", "2i", 0.1995, 0.2983, 0.8026], ["C", "2i", 0.2607, 0.3981, 0.7235], ["C", "2i", 0.2835, 0.8064, 0.5005], ["C", "2i", 0.2988, 0.9103, 0.4085], ["C", "2i", 0.3107, 0.2305, 0.9105], ["C", "2i", 0.337, 0.6799, 0.077], ["C", "2i", 0.3713, 0.5828, 0.1781], ["C", "2i", 0.4537, 0.4518, 0.7345], ["C", "2i", 0.4852, 0.7581, 0.0306], ["H", "2i", 0.0414, 0.2699, 0.7789], ["H", "2i", 0.1252, 0.7459, 0.641], ["H", "2i", 0.1229, 0.7695, 0.9486], ["H", "2i", 0.1452, 0.438, 0.6447], ["H", "2i", 0.2266, 0.1562, 0.9565], ["H", "2i", 0.2372, 0.527, 0.1904], ["H", "2i", 0.3922, 0.7133, 0.518], ["H", "2i", 0.4176, 0.898, 0.3562], ["H", "2i", 0.4743, 0.5313, 0.6649], ["H", "2i", 0.4878, 0.1401, 0.1228], ["O", "2i", -0.0001, 0.1158, 0.1518], ["O", "2i", 0.1499, 0.694, 0.017], ["O", "2i", 0.2248, 0.3315, 0.3429], ["O", "2i", 0.3538, 0.0821, 0.2066], ["O", "2i", 0.4091, 0.8236, 0.9214], ["S", "2i", 0.1874, 0.1523, 0.2629]], "relaxed_in": "r²SCAN+rVV10", "starting_structure": "a measured one from the Crystallography Open Database"}, "ground_state": {"method": "r²SCAN+rVV10", "program": "dft", "energy_above_hull_meV_per_atom": 244, "band_gap_eV": 2.51, "magnetic_order": "none"}, "notes_on_the_results": {"notes": ["Spin–orbit coupling doesn't change the gap in r²SCAN on this structure, and so is taken not to change HSE06's."]}, "run_times": {"this_property": ["HSE06 single point with band energies (56 atoms, 24 k-points, bands at 5 k-points): 52 s on 32 vCPUs (Intel Xeon).", "r²SCAN single point, 2 runs (56 atoms): 6 s (24 k-points) and 14 s (84 k-points) on 16 vCPUs (AMD EPYC).", "r²SCAN single point with band energies, 2 runs (56 atoms, 24 k-points): 9 s (bands at 44 k-points) and 22 s (bands at 107 k-points) on 16 vCPUs (AMD EPYC).", "r²SCAN+SOC single point with band energies (56 atoms, 24 k-points, with a search for the band edges over many further k-points): 21 s on 16 vCPUs (AMD EPYC).", "Together these used 47 vCPU-minutes.", "Of these, the runs added for a study of the band edges with spin–orbit coupling (methods run: r²SCAN, r²SCAN+SOC) used 19 vCPU-minutes.", "A calculation may also rest on runs that weren't added for it."]}}